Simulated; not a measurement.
{"material": "amorphous Si₇₀N₁₃O₉H₈ at 2.172 g/cm³", "family": "covalent amorphous films", "design": {"base": "Si", "second": "N", "second_percent": 13, "third": "H", "third_percent": 8, "fourth": "O", "fourth_percent": 9, "packing": 89}, "nominal_atomic_percent": {"H": 8.0, "N": 13.0, "O": 9.0, "Si": 70.0}, "method": "One cell of this glass, which learned potentials quenched from the melt and DFT then relaxed. One cell's values scatter about the glass's. Springs hindered gas molecules from forming while it was hot, and O from bonding to C or H. The density is an input. So fast a quench leaves far more dangling bonds than a real film has, and the composition may really crystallise or unmix. VASP then calculated the cells in r²SCAN+rVV10 at one k-point, without spin. A cell counts as relaxed if no force is over 0.15 eV/Å. A learned potential proposes how the ions follow a strain or a field, and directions in which it slides are pinned. That can leave one cell's modulus a fifth too high. The moduli are Voigt's averages, an upper bound. Neighbours are counted within 0.4 Å of the sum of their covalent radii but not across four-membered rings, and their means are over the atoms other than hydrogen. The mean bond length averages each kind of bond's median, and leaves out bonds to hydrogen. The formation energy is from the elements' crystals and molecules, whose runs had their own cutoff and k-meshes, with no correction. The electrons' responses are plain r²SCAN's. The spectrum is of independent electrons on a finer mesh, with the empty bands raised by HSE06's shift. The index is at 633 nm, from ε∞ in a finite field, with that spectrum's dispersion. A defect's absorption can pull a cell's index below √ε∞.", "check_against_measurements": {"summary": "Against measurements on deposited films, at their measured densities, this method's mean error, and its root-mean-square error in a change, were: Young's modulus 15% high and 31% (9 cases, and 4 with no value); index 31% high and 76% (10 cases, and 7 with no value); dielectric constant κ 4% low and 23% (13 cases, and 1 with no value). Over amorphous materials of all sorts, they were 1% high and 2% for 50 bond lengths, and 1% high and 13% for 53 coordination numbers. The index did no better than predicting no change. No formation energy or thermal conductivity was compared.", "properties": {"Young's modulus": {"bar": "missed, with an error in a change of 31%, against a bar of 22% and 143% for predicting no change", "least_change_taken_as_resolved": "37%"}, "dielectric constant κ": {"bar": "missed, with an error in a change of 23%, against a bar of 15% and 40% for predicting no change", "least_change_taken_as_resolved": "27%"}, "mean bond length": {"bar": "missed, with an error in a change of 2.7% among films, against a bar of 2% and 22% for predicting no change", "least_change_taken_as_resolved": "4%"}, "mean coordination number": {"bar": "missed, with an error in a change of 13% (15% among films), against a bar of 10% and 69% for predicting no change", "least_change_taken_as_resolved": "17%"}}, "failed": {"refractive index": "an error in a change of 76%, against a bar of 3.5% and 18% for predicting no change"}}, "atoms_in_the_cell": {"H": 9, "N": 13, "O": 9, "Si": 72}, "density_g_per_cm3": 2.172, "youngs_modulus_gpa": 97.812, "mean_coordination": 3.606, "mean_bond_length_angstrom": 2.167, "formation_energy_ev_per_atom": -0.34, "pressure_gpa": -3.633, "bulk_modulus_gpa": 55.995, "shear_modulus_gpa": 40.456, "failures": [], "structure_from_the_learned_potential": {"cubic_cell_side_angstrom": 12.169, "positions_angstrom": {"H": [[0.182, 4.221, 3.576], [7.417, 6.408, 0.301], [10.306, 4.386, 5.195], [0.555, 7.619, 6.407], [11.448, 5.327, 1.621], [11.913, 10.772, 6.555], [9.203, 11.497, 11.665], [10.609, 6.355, 6.562], [0.035, 6.832, 4.209]], "N": [[4.838, 6.301, 0.77], [2.558, 6.699, 4.949], [1.885, 2.494, 5.221], [0.625, 5.006, 6.023], [4.684, 2.081, 5.671], [3.28, 4.342, 6.68], [0.843, 3.036, 7.931], [5.745, 3.521, 8.178], [3.78, 0.193, 7.414], [2.35, 6.987, 2.013], [6.58, 0.93, 7.883], [8.401, 2.757, 6.953], [5.879, 11.424, 5.861]], "O": [[9.151, 6.804, 9.097], [12.1, 7.972, 1.147], [11.908, 6.771, 9.472], [6.422, 6.64, 9.059], [2.238, 9.402, 0.9], [1.583, 7.452, 11.373], [11.336, 9.699, 11.503], [10.282, 7.255, 11.466], [9.637, 8.812, 1.278]], "Si": [[2.434, 1.437, 1.199], [3.928, 9.423, 0.917], [4.765, 9.072, 3.4], [3.659, 2.005, 9.908], [8.408, 11.498, 2.757], [1.924, 3.809, 0.756], [0.596, 0.669, 2.509], [4.49, 4.46, 3.361], [4.033, 0.889, 2.789], [8.148, 9.38, 1.723], [0.894, 6.581, 5.393], [1.048, 11.18, 5.932], [1.67, 3.687, 6.501], [10.408, 6.398, 10.081], [4.909, 6.407, 9.732], [6.874, 7.879, 3.07], [3.43, 5.641, 1.588], [11.308, 3.546, 8.108], [4.899, 3.592, 6.612], [1.254, 11.819, 9.653], [6.464, 6.195, 1.442], [10.512, 4.038, 10.274], [0.229, 2.929, 11.332], [5.036, 0.465, 8.614], [5.454, 10.45, 9.437], [8.313, 1.904, 5.372], [0.039, 4.142, 2.105], [9.892, 1.858, 7.5], [2.554, 11.17, 7.753], [2.749, 7.793, 3.596], [8.425, 2.728, 10.309], [3.518, 11.159, 3.989], [8.518, 0.661, 11.693], [4.812, 11.074, 11.664], [1.051, 7.747, 9.792], [11.064, 4.96, 6.335], [7.198, 2.535, 8.183], [5.513, 9.688, 5.91], [9.998, 11.179, 4.541], [1.544, 9.87, 4.045], [11.879, 9.934, 9.928], [1.514, 7.929, 0.791], [5.049, 3.933, 9.809], [7.723, 7.589, 8.702], [9.71, 10.57, 8.868], [4.031, 9.35, 7.851], [7.718, 6.639, 4.881], [6.251, 0.713, 0.072], [0.744, 1.208, 4.815], [1.365, 2.058, 9.31], [7.675, 9.62, 9.849], [11.812, 10.711, 2.941], [6.742, 9.305, 11.98], [8.916, 10.372, 6.581], [3.567, 6.07, 6.26], [9.242, 1.342, 1.643], [3.135, 7.242, 8.352], [3.502, 2.515, 4.412], [2.859, 0.31, 11.354], [5.656, 5.446, 5.268], [7.285, 0.011, 6.518], [4.914, 7.666, 11.826], [7.533, 8.408, 6.44], [10.82, 8.454, 0.259], [11.421, 2.118, 1.275], [10.086, 0.655, 9.517], [6.394, 3.075, 11.673], [6.397, 0.668, 2.448], [4.46, 0.305, 5.845], [7.724, 2.508, 3.056], [10.557, 1.136, 5.368], [6.329, 3.931, 1.866]]}}, "structure_relaxed_by_dft": {"cubic_cell_side_angstrom": 12.169, "positions_angstrom": {"H": [[0.158, 4.223, 3.593], [7.413, 6.344, 0.249], [10.319, 4.376, 5.175], [0.602, 7.622, 6.383], [11.435, 5.365, 1.63], [11.897, 10.771, 6.578], [9.158, 11.447, 11.637], [10.621, 6.358, 6.508], [0.037, 6.817, 4.184]], "N": [[4.828, 6.293, 0.765], [2.572, 6.652, 4.932], [1.9, 2.491, 5.221], [0.634, 4.999, 6.014], [4.709, 2.07, 5.63], [3.297, 4.332, 6.673], [0.851, 3.068, 7.945], [5.757, 3.514, 8.168], [3.766, 0.194, 7.347], [2.359, 6.986, 2.0], [6.574, 0.919, 7.852], [8.414, 2.738, 6.964], [5.892, 11.392, 5.838]], "O": [[9.143, 6.818, 9.096], [12.088, 8.016, 1.17], [11.895, 6.747, 9.479], [6.429, 6.617, 9.05], [2.196, 9.418, 0.881], [1.542, 7.422, 11.385], [11.349, 9.708, 11.483], [10.273, 7.27, 11.472], [9.668, 8.91, 1.277]], "Si": [[2.425, 1.447, 1.138], [3.885, 9.452, 0.936], [4.791, 9.081, 3.508], [3.669, 1.99, 9.859], [8.372, 11.491, 2.752], [1.882, 3.83, 0.747], [0.589, 0.77, 2.486], [4.48, 4.461, 3.363], [4.009, 0.907, 2.737], [8.144, 9.38, 1.728], [0.902, 6.569, 5.368], [1.01, 11.179, 5.908], [1.683, 3.696, 6.505], [10.389, 6.396, 10.089], [4.926, 6.416, 9.739], [6.88, 7.857, 3.05], [3.43, 5.626, 1.58], [11.308, 3.557, 8.11], [4.918, 3.586, 6.59], [1.253, 11.847, 9.623], [6.47, 6.189, 1.411], [10.481, 4.037, 10.269], [0.208, 2.955, 11.312], [5.025, 0.442, 8.559], [5.425, 10.463, 9.42], [8.339, 1.905, 5.365], [0.001, 4.167, 2.119], [9.906, 1.856, 7.531], [2.553, 11.173, 7.733], [2.82, 7.729, 3.592], [8.402, 2.69, 10.306], [3.552, 11.175, 3.926], [8.526, 0.633, 11.703], [4.857, 11.064, 11.635], [1.037, 7.726, 9.8], [11.067, 4.951, 6.323], [7.198, 2.513, 8.189], [5.515, 9.634, 5.947], [9.906, 11.192, 4.591], [1.651, 9.798, 4.082], [11.89, 9.934, 9.912], [1.498, 7.928, 0.797], [5.058, 3.916, 9.803], [7.713, 7.6, 8.712], [9.674, 10.596, 8.892], [4.013, 9.349, 7.857], [7.726, 6.623, 4.844], [6.271, 0.681, 0.071], [0.74, 1.24, 4.806], [1.362, 2.066, 9.314], [7.646, 9.63, 9.851], [11.954, 10.904, 3.375], [6.744, 9.273, 11.992], [8.903, 10.326, 6.617], [3.589, 6.062, 6.258], [9.224, 1.33, 1.653], [3.139, 7.236, 8.356], [3.51, 2.526, 4.393], [2.886, 0.292, 11.32], [5.67, 5.457, 5.252], [7.298, 12.151, 6.504], [4.874, 7.684, 11.841], [7.533, 8.363, 6.446], [10.821, 8.474, 0.251], [11.363, 2.159, 1.266], [10.153, 0.682, 9.594], [6.362, 3.037, 11.702], [6.375, 0.668, 2.458], [4.485, 0.292, 5.792], [7.709, 2.504, 3.06], [10.578, 1.152, 5.4], [6.338, 3.946, 1.902]]}}, "run_times": ["melt and quenches on learned NEPs in LAMMPS, and an anneal on PET-MAD-S 1.6, 6 runs (103 to 107 atoms): 2,112 to 5,500 s each on 4 vCPUs (AMD EPYC, Intel Xeon).", "r²SCAN+rVV10 relaxation in VASP, 6 runs (103 to 107 atoms): 524 to 2,309 s each on 16 vCPUs (AMD EPYC, Intel Xeon).", "r²SCAN response to a field in VASP, 4 runs (104 to 107 atoms): 1,815 to 5,041 s each on 16 vCPUs (AMD EPYC).", "r²SCAN response to a field in VASP (again, by damped steps, as the Born charges had missed their sum rule), 3 runs (104 to 107 atoms): 2,098 to 12,105 s each on 16 vCPUs (AMD EPYC, Intel Xeon).", "r²SCAN+rVV10 force constants in VASP, 4 runs (104 to 107 atoms): 720 to 1,164 s each on 16 vCPUs (AMD EPYC).", "r²SCAN+rVV10 elastic constants in VASP, 6 runs (103 to 107 atoms): 693 to 1,852 s each on 16 vCPUs (AMD EPYC, Intel Xeon).", "HSE06 levels in VASP, 4 runs (104 to 107 atoms): 110 to 183 s each on 16 vCPUs (AMD EPYC, Intel Xeon).", "r²SCAN optical spectrum in VASP, 4 runs (104 to 107 atoms): 389 to 1,404 s each on 16 vCPUs (AMD EPYC, Intel Xeon)."]}